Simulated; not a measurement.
{"formula": "BaWO4", "space_group": "P2_1/c", "property": "infrared spectrum", "method": {"name": "r²SCAN, from the harmonic vibrations at Γ and the Born charges", "program": "dft", "known_error": "In our tests of r²SCAN on 200 measured infrared and Raman lines of 41 crystals, half of the frequencies were within 1.6% and nine in ten within 7%, soft ones worst, but no intensity was compared with a measurement."}, "notes": ["By symmetry, the optical modes are 36Ag + 36Bg, seen in Raman spectra alone; and 35Au + 34Bu, seen in infrared spectra alone.", "Only a few kinds of bond are examined in naming a mode's motion, so it may also stretch others.", "The lines are at their harmonic, transverse frequencies. Stability away from Γ wasn't calculated. Intensities are areas, averaged over directions and for a mole of the formula as it's written. A relative one has the largest as 100, and is null where symmetry forbids the line. Brackets give the direction of the field that is absorbed. Only the main shares of the kinetic energy are given.", "The values leave out spin–orbit coupling.", "The remaining notes are on the crystal's structure and ground state.", "A real form can lie above another if it is made at high pressure or temperature. DFT can also misrank two forms, as r²SCAN puts rutile above anatase, and hcp Co above bcc.", "In a wide-gap oxide of Ti, V, Nb, Ta, Mo or W, the gap in r²SCAN is typically 0 to 15% below the measured edge of absorption, by our tests."], "values": {"infrared_active_lines": 69, "strongest_line_cm-1": 736, "its_intensity_km_per_mol": 653, "total_intensity_km_per_mol": 5391, "highest_polar_longitudinal_frequency_cm-1": 923, "lines": [{"frequency_cm-1": 32, "symmetry": "Au (∥ b)", "relative_intensity": 0, "raman_active": false, "kinetic_energy": "W 50%, Ba 34%, O 16%"}, {"frequency_cm-1": 39, "symmetry": "Bu (⊥ b)", "relative_intensity": 0, "raman_active": false, "kinetic_energy": "W 45%, Ba 39%, O 16%"}, {"frequency_cm-1": 48, "symmetry": "Ag", "relative_intensity": null, "raman_active": true, "kinetic_energy": "Ba 59%, W 28%"}, {"frequency_cm-1": 48, "symmetry": "Bg", "relative_intensity": null, "raman_active": true, "kinetic_energy": "Ba 65%, W 19%, O 16%"}, {"frequency_cm-1": 49, "symmetry": "Ag", "relative_intensity": null, "raman_active": true, "kinetic_energy": "Ba 50%, O 27%, W 24%"}, {"frequency_cm-1": 56, "symmetry": "Au (∥ b)", "relative_intensity": 0, "raman_active": false, "kinetic_energy": "Ba 61%, W 25%"}, {"frequency_cm-1": 63, "symmetry": "Bg", "relative_intensity": null, "raman_active": true, "kinetic_energy": "Ba 49%, W 34%, O 16%"}, {"frequency_cm-1": 64, "symmetry": "Bu (⊥ b)", "relative_intensity": 2, "raman_active": false, "kinetic_energy": "Ba 69%, W 21%"}, {"frequency_cm-1": 65, "symmetry": "Au (∥ b)", "relative_intensity": 0, "raman_active": false, "kinetic_energy": "W 43%, Ba 43%"}, {"frequency_cm-1": 70, "symmetry": "Bu (⊥ b)", "relative_intensity": 4, "raman_active": false, "kinetic_energy": "W 41%, O 35%, Ba 24%"}, {"frequency_cm-1": 74, "symmetry": "Ag", "relative_intensity": null, "raman_active": true, "kinetic_energy": "Ba 70%, W 22%"}, {"frequency_cm-1": 77, "symmetry": "Bg", "relative_intensity": null, "raman_active": true, "kinetic_energy": "Ba 43%, W 41%, O 15%"}, {"frequency_cm-1": 77, "symmetry": "Au (∥ b)", "relative_intensity": 0, "raman_active": false, "kinetic_energy": "Ba 77%"}, {"frequency_cm-1": 80, "symmetry": "Au (∥ b)", "relative_intensity": 2, "raman_active": false, "kinetic_energy": "W 44%, Ba 38%, O 19%"}, {"frequency_cm-1": 81, "symmetry": "Ag", "relative_intensity": null, "raman_active": true, "kinetic_energy": "Ba 58%, W 30%"}, {"frequency_cm-1": 81, "symmetry": "Bu (⊥ b)", "relative_intensity": 0, "raman_active": false, "kinetic_energy": "Ba 62%, W 31%"}, {"frequency_cm-1": 84, "symmetry": "Ag", "relative_intensity": null, "raman_active": true, "kinetic_energy": "Ba 70%, W 19%"}, {"frequency_cm-1": 85, "symmetry": "Bg", "relative_intensity": null, "raman_active": true, "kinetic_energy": "Ba 78%, W 17%"}, {"frequency_cm-1": 87, "symmetry": "Ag", "relative_intensity": null, "raman_active": true, "kinetic_energy": "W 49%, O 25%, Ba 25%"}, {"frequency_cm-1": 87, "symmetry": "Bg", "relative_intensity": null, "raman_active": true, "kinetic_energy": "Ba 41%, W 38%, O 21%"}, {"frequency_cm-1": 93, "symmetry": "Au (∥ b)", "relative_intensity": 3, "raman_active": false, "kinetic_energy": "Ba 67%, W 22%"}, {"frequency_cm-1": 96, "symmetry": "Bu (⊥ b)", "relative_intensity": 2, "raman_active": false, "kinetic_energy": "Ba 66%, W 22%"}, {"frequency_cm-1": 98, "symmetry": "Bu (⊥ b)", "relative_intensity": 8, "raman_active": false, "kinetic_energy": "W 44%, Ba 33%, O 23%"}, {"frequency_cm-1": 101, "symmetry": "Ag", "relative_intensity": null, "raman_active": true, "kinetic_energy": "Ba 86%"}, {"frequency_cm-1": 102, "symmetry": "Bg", "relative_intensity": null, "raman_active": true, "kinetic_energy": "W 43%, Ba 42%, O 15%"}, {"frequency_cm-1": 108, "symmetry": "Au (∥ b)", "relative_intensity": 2, "raman_active": false, "kinetic_energy": "W 51%, Ba 27%, O 23%"}, {"frequency_cm-1": 109, "symmetry": "Bu (⊥ b)", "relative_intensity": 11, "raman_active": false, "kinetic_energy": "Ba 65%, W 22%"}, {"frequency_cm-1": 110, "symmetry": "Bg", "relative_intensity": null, "raman_active": true, "kinetic_energy": "Ba 75%, W 15%"}, {"frequency_cm-1": 111, "symmetry": "Ag", "relative_intensity": null, "raman_active": true, "kinetic_energy": "Ba 62%, W 27%"}, {"frequency_cm-1": 113, "symmetry": "Bu (⊥ b)", "relative_intensity": 0, "raman_active": false, "kinetic_energy": "Ba 55%, W 24%, O 21%"}, {"frequency_cm-1": 114, "symmetry": "Au (∥ b)", "relative_intensity": 4, "raman_active": false, "kinetic_energy": "Ba 57%, W 33%"}, {"frequency_cm-1": 118, "symmetry": "Au (∥ b)", "relative_intensity": 7, "raman_active": false, "kinetic_energy": "Ba 52%, W 32%, O 16%"}, {"frequency_cm-1": 123, "symmetry": "Bg", "relative_intensity": null, "raman_active": true, "kinetic_energy": "Ba 43%, W 39%, O 18%"}, {"frequency_cm-1": 126, "symmetry": "Ag", "relative_intensity": null, "raman_active": true, "kinetic_energy": "Ba 44%, W 38%, O 18%"}, {"frequency_cm-1": 127, "symmetry": "Bg", "relative_intensity": null, "raman_active": true, "kinetic_energy": "Ba 74%, W 16%"}, {"frequency_cm-1": 133, "symmetry": "Ag", "relative_intensity": null, "raman_active": true, "kinetic_energy": "W 44%, O 31%, Ba 26%"}, {"frequency_cm-1": 133, "symmetry": "Au (∥ b)", "relative_intensity": 1, "raman_active": false, "kinetic_energy": "Ba 43%, W 36%, O 21%"}, {"frequency_cm-1": 135, "symmetry": "Bg", "relative_intensity": null, "raman_active": true, "kinetic_energy": "O 36%, W 36%, Ba 28%"}, {"frequency_cm-1": 143, "symmetry": "Bu (⊥ b)", "relative_intensity": 0, "raman_active": false, "kinetic_energy": "Ba 48%, W 34%, O 18%"}, {"frequency_cm-1": 144, "symmetry": "Au (∥ b)", "relative_intensity": 2, "raman_active": false, "kinetic_energy": "Ba 41%, W 33%, O 25%"}, {"frequency_cm-1": 144, "symmetry": "Ag", "relative_intensity": null, "raman_active": true, "kinetic_energy": "O 58%, W 29%"}, {"frequency_cm-1": 145, "symmetry": "Bg", "relative_intensity": null, "raman_active": true, "kinetic_energy": "O 47%, Ba 33%, W 20%"}, {"frequency_cm-1": 146, "symmetry": "Bu (⊥ b)", "relative_intensity": 5, "raman_active": false, "kinetic_energy": "W 39%, Ba 39%, O 22%"}, {"frequency_cm-1": 175, "symmetry": "Ag", "relative_intensity": null, "raman_active": true, "kinetic_energy": "O 53%, W 34%"}, {"frequency_cm-1": 176, "symmetry": "Bg", "relative_intensity": null, "raman_active": true, "kinetic_energy": "W 49%, O 42%"}, {"frequency_cm-1": 178, "symmetry": "Bu (⊥ b)", "relative_intensity": 2, "raman_active": false, "kinetic_energy": "O 72%, W 20%"}, {"frequency_cm-1": 179, "symmetry": "Ag", "relative_intensity": null, "raman_active": true, "kinetic_energy": "W 49%, O 45%"}, {"frequency_cm-1": 181, "symmetry": "Au (∥ b)", "relative_intensity": 3, "raman_active": false, "kinetic_energy": "O 81%"}, {"frequency_cm-1": 183, "symmetry": "Bg", "relative_intensity": null, "raman_active": true, "kinetic_energy": "O 51%, W 45%"}, {"frequency_cm-1": 196, "symmetry": "Au (∥ b)", "relative_intensity": 4, "raman_active": false, "kinetic_energy": "O 81%"}, {"frequency_cm-1": 197, "symmetry": "Bu (⊥ b)", "relative_intensity": 0, "raman_active": false, "kinetic_energy": "O 87%"}, {"frequency_cm-1": 198, "symmetry": "Bg", "relative_intensity": null, "raman_active": true, "kinetic_energy": "O 72%, W 26%"}, {"frequency_cm-1": 204, "symmetry": "Ag", "relative_intensity": null, "raman_active": true, "kinetic_energy": "O 63%, W 30%"}, {"frequency_cm-1": 205, "symmetry": "Bu (⊥ b)", "relative_intensity": 3, "raman_active": false, "kinetic_energy": "O 86%"}, {"frequency_cm-1": 207, "symmetry": "Au (∥ b)", "relative_intensity": 4, "raman_active": false, "kinetic_energy": "O 92%"}, {"frequency_cm-1": 221, "symmetry": "Ag", "relative_intensity": null, "raman_active": true, "kinetic_energy": "O 69%, W 28%"}, {"frequency_cm-1": 223, "symmetry": "Bg", "relative_intensity": null, "raman_active": true, "kinetic_energy": "O 77%, W 18%"}, {"frequency_cm-1": 235, "symmetry": "Au (∥ b)", "relative_intensity": 1, "raman_active": false, "kinetic_energy": "O 87%"}, {"frequency_cm-1": 237, "symmetry": "Bu (⊥ b)", "relative_intensity": 2, "raman_active": false, "kinetic_energy": "O 87%"}, {"frequency_cm-1": 244, "symmetry": "Bg", "relative_intensity": null, "raman_active": true, "kinetic_energy": "O 85%"}, {"frequency_cm-1": 248, "symmetry": "Ag", "relative_intensity": null, "raman_active": true, "kinetic_energy": "O 85%"}, {"frequency_cm-1": 256, "symmetry": "Bg", "relative_intensity": null, "raman_active": true, "kinetic_energy": "O 89%"}, {"frequency_cm-1": 258, "symmetry": "Ag", "relative_intensity": null, "raman_active": true, "kinetic_energy": "O 95%"}, {"frequency_cm-1": 263, "symmetry": "Au (∥ b)", "relative_intensity": 4, "raman_active": false, "kinetic_energy": "O 85%"}, {"frequency_cm-1": 268, "symmetry": "Bu (⊥ b)", "relative_intensity": 14, "raman_active": false, "kinetic_energy": "O 86%"}, {"frequency_cm-1": 269, "symmetry": "Ag", "relative_intensity": null, "raman_active": true, "kinetic_energy": "O 69%, W 30%"}, {"frequency_cm-1": 275, "symmetry": "Bg", "relative_intensity": null, "raman_active": true, "kinetic_energy": "O 82%, W 18%"}, {"frequency_cm-1": 280, "symmetry": "Bg", "relative_intensity": null, "raman_active": true, "kinetic_energy": "O 79%, W 20%"}, {"frequency_cm-1": 284, "symmetry": "Ag", "relative_intensity": null, "raman_active": true, "kinetic_energy": "O 89%"}, {"frequency_cm-1": 288, "symmetry": "Bu (⊥ b)", "relative_intensity": 0, "raman_active": false, "kinetic_energy": "O 94%"}, {"frequency_cm-1": 288, "symmetry": "Au (∥ b)", "relative_intensity": 0, "raman_active": false, "kinetic_energy": "O 94%"}, {"frequency_cm-1": 308, "symmetry": "Bu (⊥ b)", "relative_intensity": 21, "raman_active": false, "kinetic_energy": "O 94%"}, {"frequency_cm-1": 309, "symmetry": "Au (∥ b)", "relative_intensity": 11, "raman_active": false, "kinetic_energy": "O 87%"}, {"frequency_cm-1": 311, "symmetry": "Bu (⊥ b)", "relative_intensity": 42, "raman_active": false, "kinetic_energy": "O 87%"}, {"frequency_cm-1": 314, "symmetry": "Au (∥ b)", "relative_intensity": 18, "raman_active": false, "kinetic_energy": "O 95%"}, {"frequency_cm-1": 326, "symmetry": "Ag", "relative_intensity": null, "raman_active": true, "kinetic_energy": "O 91%"}, {"frequency_cm-1": 327, "symmetry": "Bg", "relative_intensity": null, "raman_active": true, "kinetic_energy": "O 92%"}, {"frequency_cm-1": 338, "symmetry": "Bg", "relative_intensity": null, "raman_active": true, "kinetic_energy": "O 90%"}, {"frequency_cm-1": 338, "symmetry": "Bu (⊥ b)", "relative_intensity": 4, "raman_active": false, "kinetic_energy": "O 95%"}, {"frequency_cm-1": 338, "symmetry": "Ag", "relative_intensity": null, "raman_active": true, "kinetic_energy": "O 92%"}, {"frequency_cm-1": 340, "symmetry": "Au (∥ b)", "relative_intensity": 15, "raman_active": false, "kinetic_energy": "O 94%"}, {"frequency_cm-1": 345, "symmetry": "Ag", "relative_intensity": null, "raman_active": true, "kinetic_energy": "O 92%"}, {"frequency_cm-1": 357, "symmetry": "Bg", "relative_intensity": null, "raman_active": true, "kinetic_energy": "O 93%"}, {"frequency_cm-1": 362, "symmetry": "Bu (⊥ b)", "relative_intensity": 24, "raman_active": false, "kinetic_energy": "O 90%"}, {"frequency_cm-1": 365, "symmetry": "Au (∥ b)", "relative_intensity": 0, "raman_active": false, "kinetic_energy": "O 94%"}, {"frequency_cm-1": 379, "symmetry": "Au (∥ b)", "relative_intensity": 9, "raman_active": false, "kinetic_energy": "O 99%"}, {"frequency_cm-1": 380, "symmetry": "Bu (⊥ b)", "relative_intensity": 9, "raman_active": false, "kinetic_energy": "O 93%"}, {"frequency_cm-1": 383, "symmetry": "Bg", "relative_intensity": null, "raman_active": true, "kinetic_energy": "O 89%"}, {"frequency_cm-1": 386, "symmetry": "Ag", "relative_intensity": null, "raman_active": true, "kinetic_energy": "O 91%"}, {"frequency_cm-1": 394, "symmetry": "Au (∥ b)", "relative_intensity": 13, "raman_active": false, "kinetic_energy": "O 89%"}, {"frequency_cm-1": 398, "symmetry": "Bu (⊥ b)", "relative_intensity": 11, "raman_active": false, "kinetic_energy": "O 92%"}, {"frequency_cm-1": 402, "symmetry": "Ag", "relative_intensity": null, "raman_active": true, "kinetic_energy": "O 96%"}, {"frequency_cm-1": 407, "symmetry": "Bg", "relative_intensity": null, "raman_active": true, "kinetic_energy": "O 98%"}, {"frequency_cm-1": 411, "symmetry": "Ag", "relative_intensity": null, "raman_active": true, "kinetic_energy": "O 98%"}, {"frequency_cm-1": 413, "symmetry": "Bu (⊥ b)", "relative_intensity": 0, "raman_active": false, "kinetic_energy": "O 95%"}, {"frequency_cm-1": 414, "symmetry": "Au (∥ b)", "relative_intensity": 15, "raman_active": false, "kinetic_energy": "O 96%"}, {"frequency_cm-1": 417, "symmetry": "Bu (⊥ b)", "relative_intensity": 9, "raman_active": false, "kinetic_energy": "O 97%"}, {"frequency_cm-1": 419, "symmetry": "Au (∥ b)", "relative_intensity": 3, "raman_active": false, "kinetic_energy": "O 97%"}, {"frequency_cm-1": 422, "symmetry": "Bg", "relative_intensity": null, "raman_active": true, "kinetic_energy": "O 97%"}, {"frequency_cm-1": 434, "symmetry": "Au (∥ b)", "relative_intensity": 3, "raman_active": false, "kinetic_energy": "O 97%"}, {"frequency_cm-1": 434, "symmetry": "Bg", "relative_intensity": null, "raman_active": true, "kinetic_energy": "O 99%"}, {"frequency_cm-1": 436, "symmetry": "Bu (⊥ b)", "relative_intensity": 11, "raman_active": false, "kinetic_energy": "O 93%"}, {"frequency_cm-1": 440, "symmetry": "Ag", "relative_intensity": null, "raman_active": true, "kinetic_energy": "O 99%"}, {"frequency_cm-1": 443, "symmetry": "Bu (⊥ b)", "relative_intensity": 24, "raman_active": false, "kinetic_energy": "O 93%"}, {"frequency_cm-1": 471, "symmetry": "Au (∥ b)", "relative_intensity": 8, "raman_active": false, "kinetic_energy": "O 91%"}, {"frequency_cm-1": 483, "symmetry": "Ag", "relative_intensity": null, "raman_active": true, "kinetic_energy": "O 99%"}, {"frequency_cm-1": 487, "symmetry": "Bg", "relative_intensity": null, "raman_active": true, "kinetic_energy": "O 99%"}, {"frequency_cm-1": 533, "symmetry": "Ag", "relative_intensity": null, "raman_active": true, "kinetic_energy": "O 100%", "motion": "stretches W–O"}, {"frequency_cm-1": 535, "symmetry": "Bg", "relative_intensity": null, "raman_active": true, "kinetic_energy": "O 100%", "motion": "stretches W–O"}, {"frequency_cm-1": 585, "symmetry": "Au (∥ b)", "relative_intensity": 56, "raman_active": false, "kinetic_energy": "O 93%", "motion": "stretches W–O"}, {"frequency_cm-1": 586, "symmetry": "Bu (⊥ b)", "relative_intensity": 49, "raman_active": false, "kinetic_energy": "O 94%", "motion": "stretches W–O"}, {"frequency_cm-1": 593, "symmetry": "Bu (⊥ b)", "relative_intensity": 66, "raman_active": false, "kinetic_energy": "O 92%", "motion": "stretches W–O"}, {"frequency_cm-1": 600, "symmetry": "Au (∥ b)", "relative_intensity": 19, "raman_active": false, "kinetic_energy": "O 92%", "motion": "stretches W–O"}, {"frequency_cm-1": 622, "symmetry": "Ag", "relative_intensity": null, "raman_active": true, "kinetic_energy": "O 97%", "motion": "stretches W–O"}, {"frequency_cm-1": 623, "symmetry": "Bg", "relative_intensity": null, "raman_active": true, "kinetic_energy": "O 97%", "motion": "stretches W–O"}, {"frequency_cm-1": 635, "symmetry": "Ag", "relative_intensity": null, "raman_active": true, "kinetic_energy": "O 96%", "motion": "stretches W–O"}, {"frequency_cm-1": 636, "symmetry": "Bg", "relative_intensity": null, "raman_active": true, "kinetic_energy": "O 96%", "motion": "stretches W–O"}, {"frequency_cm-1": 716, "symmetry": "Bg", "relative_intensity": null, "raman_active": true, "kinetic_energy": "O 94%", "motion": "stretches W–O"}, {"frequency_cm-1": 718, "symmetry": "Ag", "relative_intensity": null, "raman_active": true, "kinetic_energy": "O 94%", "motion": "stretches W–O"}, {"frequency_cm-1": 724, "symmetry": "Bu (⊥ b)", "relative_intensity": 29, "raman_active": false, "kinetic_energy": "O 94%", "motion": "stretches W–O"}, {"frequency_cm-1": 725, "symmetry": "Au (∥ b)", "relative_intensity": 48, "raman_active": false, "kinetic_energy": "O 94%", "motion": "stretches W–O"}, {"frequency_cm-1": 736, "symmetry": "Bu (⊥ b)", "relative_intensity": 100, "raman_active": false, "kinetic_energy": "O 92%", "motion": "stretches W–O"}, {"frequency_cm-1": 739, "symmetry": "Ag", "relative_intensity": null, "raman_active": true, "kinetic_energy": "O 92%", "motion": "stretches W–O"}, {"frequency_cm-1": 740, "symmetry": "Bg", "relative_intensity": null, "raman_active": true, "kinetic_energy": "O 93%", "motion": "stretches W–O"}, {"frequency_cm-1": 751, "symmetry": "Au (∥ b)", "relative_intensity": 18, "raman_active": false, "kinetic_energy": "O 91%", "motion": "stretches W–O"}, {"frequency_cm-1": 756, "symmetry": "Ag", "relative_intensity": null, "raman_active": true, "kinetic_energy": "O 92%", "motion": "stretches W–O"}, {"frequency_cm-1": 779, "symmetry": "Bu (⊥ b)", "relative_intensity": 15, "raman_active": false, "kinetic_energy": "O 92%", "motion": "stretches W–O"}, {"frequency_cm-1": 789, "symmetry": "Ag", "relative_intensity": null, "raman_active": true, "kinetic_energy": "O 91%", "motion": "stretches W–O"}, {"frequency_cm-1": 790, "symmetry": "Bg", "relative_intensity": null, "raman_active": true, "kinetic_energy": "O 92%", "motion": "stretches W–O"}, {"frequency_cm-1": 791, "symmetry": "Au (∥ b)", "relative_intensity": 0, "raman_active": false, "kinetic_energy": "O 90%", "motion": "stretches W–O"}, {"frequency_cm-1": 796, "symmetry": "Au (∥ b)", "relative_intensity": 29, "raman_active": false, "kinetic_energy": "O 94%", "motion": "stretches W–O"}, {"frequency_cm-1": 830, "symmetry": "Bg", "relative_intensity": null, "raman_active": true, "kinetic_energy": "O 92%", "motion": "stretches W–O"}, {"frequency_cm-1": 830, "symmetry": "Bu (⊥ b)", "relative_intensity": 25, "raman_active": false, "kinetic_energy": "O 93%", "motion": "stretches W–O"}, {"frequency_cm-1": 878, "symmetry": "Bu (⊥ b)", "relative_intensity": 10, "raman_active": false, "kinetic_energy": "O 98%", "motion": "stretches W–O"}, {"frequency_cm-1": 883, "symmetry": "Au (∥ b)", "relative_intensity": 1, "raman_active": false, "kinetic_energy": "O 98%", "motion": "stretches W–O"}, {"frequency_cm-1": 888, "symmetry": "Ag", "relative_intensity": null, "raman_active": true, "kinetic_energy": "O 96%", "motion": "stretches W–O"}, {"frequency_cm-1": 893, "symmetry": "Bg", "relative_intensity": null, "raman_active": true, "kinetic_energy": "O 96%", "motion": "stretches W–O"}, {"frequency_cm-1": 905, "symmetry": "Bu (⊥ b)", "relative_intensity": 13, "raman_active": false, "kinetic_energy": "O 96%", "motion": "stretches W–O"}, {"frequency_cm-1": 921, "symmetry": "Au (∥ b)", "relative_intensity": 2, "raman_active": false, "kinetic_energy": "O 96%", "motion": "stretches W–O"}, {"frequency_cm-1": 922, "symmetry": "Bg", "relative_intensity": null, "raman_active": true, "kinetic_energy": "O 96%", "motion": "stretches W–O"}, {"frequency_cm-1": 924, "symmetry": "Ag", "relative_intensity": null, "raman_active": true, "kinetic_energy": "O 96%", "motion": "stretches W–O"}]}, "structure": {"cell": {"a": 7.513, "b": 7.168, "c": 14.758, "beta": 116.23}, "sites": [["Ba", "4e", -0.0002, 0.1539, 0.1574], ["Ba", "4e", 0.4969, 0.5633, 0.8536], ["W", "4e", 0.0112, 0.1563, 0.4186], ["W", "4e", 0.4269, 0.5546, 0.5838], ["O", "4e", 0.1237, 0.0736, 0.5746], ["O", "4e", 0.1437, 0.7515, 0.7056], ["O", "4e", 0.1606, 0.1358, 0.974], ["O", "4e", 0.1779, 0.0232, 0.3875], ["O", "4e", 0.2235, 0.7264, 0.5465], ["O", "4e", 0.3797, 0.0856, 0.1718], ["O", "4e", 0.374, 0.1885, 0.83], ["O", "4e", 0.4223, 0.635, 0.4464]], "relaxed_in": "r²SCAN", "starting_structure": "a calculated one from the Materials Project"}, "ground_state": {"method": "r²SCAN", "program": "dft", "energy_above_hull_meV_per_atom": 35, "magnetic_order": "none"}, "notes_on_the_results": {"notes": ["The Born charges, as means over directions and each element's atoms, are 2.96 for Ba, 5.79 for W and −2.19 for O. A line's dipole needn't follow from the mean Born charges, since their principal values run from 4.74 to 7.16 for W and from −4.89 to −0.98 for O.", "The remaining notes are on the crystal's structure and ground state.", "The crystal lies 35 meV per atom above another structure of this formula, one from the Materials Project in space group I4_1/a."]}, "run_times": {"this_property": ["r²SCAN DFPT Γ-point phonons, permittivity and Born charges with their ground state (48 atoms, 18 k-points, further k-points of its own for the field's response): 4.6 min on 16 vCPUs (AMD EPYC)."]}}